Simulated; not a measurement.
{"material": "amorphous Ta₀.₉Si₀.₁O₂.₄₅ on monolayer MoTe₂", "family": "amorphous insulators on monolayer channels", "design": {"channel": "MoTe2", "host": "Ta", "guest": "Si", "share": 0.1, "nitrogen": 0}, "what": "one periodic stack of amorphous Ta₀.₉Si₀.₁O₂.₄₅ and monolayer MoTe₂, with two interfaces", "formula": "Mo12Ta36H8O102Si4Te24", "method": "A stack is periodic, with one perfect trigonal prismatic sheet of 12 formula units between the two faces of a film of the insulator. The film was melted and quenched alone by the learned potential PET-MAD, with every mass set to 25 u, and four hydrogens on each face, which extra anions balance (two H₂O in an oxide). Restraints kept it within 21 Å, the anions apart, and each hydrogen on an anion near its face. That potential, with D3's dispersion, laid the sheet on the film and set the stack's height. Then r²SCAN+rVV10 relaxed its atoms for up to about eight steps at Γ, and r²SCAN at one other k-point lined up the sheet and the film's middle by the potentials at their atoms. The insulator's edges are medians over 6 cells of the glass alone, which PET-MAD quenched and r²SCAN relaxed. They are from PBE0 with 1/ε∞ of exact exchange, in one snapshot of PET-MAD's zero-point and 300 K vibrations. The sheet is cut from the 2H crystal, as r²SCAN+rVV10 relaxes that. Its edges are the free sheet's in HSE06, each moved as spin–orbit coupling moves r²SCAN's. The code is our DFT code, but for the crystal, the spin–orbit shifts and the glass's ε∞, which are VASP's.", "check_against_measurements": {"summary": "This method failed its check, against 20 barriers for holes by photoemission on MoS₂ and WS₂ of one or more layers. A change of insulator was 1.31 eV off (root mean square), where 0.5 was allowed and predicting no change gives 1.28. The values were 1.0 eV off, and the worst, one each of TiO₂ and ZnO, 2.5 eV. Three changes of channel on silica were 0.95 eV off, against 0.57. Six conduction edges by internal photoemission were from 0.4 eV too low to 1.4 eV too high. These figures are from before hydrogen was tethered to the anions in the melt. The channel's gap, which the barrier for electrons subtracts, is unchecked, as are the density, the permittivity and the bonds.", "properties": {}}, "caveats": ["The barriers rest on the dipoles of the film's faces, which the potential and the assumed amount of hydrogen set, and the standard errors leave that out. The potential feels no long-range field, and nothing keeps a film unpolarised. So a stack's barriers are for the film's middle, between faces whose own can differ by 2 eV. An insulator that is grown on a sheet may meet it quite differently, and its screening of the sheet's gap isn't included.", "A stack has a gap if r²SCAN gives it over 0.3 eV at its one k-point. The others are averaged in, and the mean is unsound if they are the majority.", "By our own rule, a cell is partly crystallised if its cations' strongest Bragg peak is over half a perfect crystal's. Glassy ones have 0.15 to 0.4 of it, and some lie between.", "The hybrid's gaps of these glasses can miss those of real films by about 2 eV either way. Silica's is 9.9 eV against a measured 8.9 (Afanas'ev and Stesmans, 2000).", "The quick quench leaves defects in some films, such as molecules of water, or silicon with under four anions."], "this_stack": {"electron_barrier_ev": 0.517, "hole_barrier_ev": 3.899, "r2scan_gap_at_one_k_point_ev": 1.394}, "mean_of_all_stacks": {"electron_barrier_ev": 0.47, "hole_barrier_ev": 3.946, "percent_with_a_gap": 93.75}, "partly_crystallised": false, "strongest_bragg_peak_of_the_cations": 0.205, "closest_pair_across_without_hydrogen": {"atoms": "Te–O", "angstrom": 3.16}, "hydrogens_on_no_anion": 0, "oxygens_with_two_or_more_hydrogens": 0, "silicons_with_under_four_anions": 0, "quench_ps": 14.1, "structure_from_learned_potential": {"lattice_angstrom": [[12.271, 0.0, 0.0], [-6.135, 10.627, 0.0], [0.0, 0.0, 27.031]], "sites_fractional": [["Mo", 0.1698, 0.6708, 0.0687], ["Te", 0.838, 0.3391, 0.0015], ["Te", 0.8356, 0.3366, 0.1348], ["Mo", 0.3347, 0.0036, 0.0668], ["Te", 0.0022, 0.6698, 0.0029], ["Te", 0.0036, 0.6709, 0.1353], ["Mo", 0.1697, 0.171, 0.068], ["Te", 0.8378, 0.839, 0.0026], ["Te", 0.8381, 0.8397, 0.1357], ["Mo", 0.3373, 0.5042, 0.0683], ["Te", 0.0024, 0.171, 0.002], ["Te", 0.0048, 0.1715, 0.1354], ["Mo", 0.5036, 0.8397, 0.0691], ["Te", 0.1696, 0.5032, 0.0025], ["Te", 0.1714, 0.5044, 0.1345], ["Mo", 0.5032, 0.3397, 0.0666], ["Te", 0.1677, 0.0035, 0.0011], ["Te", 0.171, 0.0055, 0.1349], ["Mo", 0.6717, 0.6726, 0.069], ["Te", 0.335, 0.3377, 0.0008], ["Te", 0.3369, 0.3371, 0.1342], ["Mo", 0.8372, 0.0056, 0.069], ["Te", 0.5053, 0.6738, 0.0032], ["Te", 0.5035, 0.6718, 0.1349], ["Mo", 0.6712, 0.1715, 0.0672], ["Te", 0.336, 0.836, 0.0017], ["Te", 0.3359, 0.8396, 0.1348], ["Mo", 0.8362, 0.5041, 0.0687], ["Te", 0.5042, 0.1717, 0.0005], ["Te", 0.5014, 0.1715, 0.1314], ["Mo", 0.0039, 0.8384, 0.069], ["Te", 0.6719, 0.5072, 0.0012], ["Te", 0.6686, 0.5035, 0.1345], ["Mo", 0.0031, 0.3374, 0.0686], ["Te", 0.6704, 0.0035, 0.0019], ["Te", 0.6708, 0.0069, 0.1355], ["Ta", 0.7567, 0.2298, 0.6916], ["O", 0.3399, 0.8452, 0.4835], ["O", 0.8869, 0.2653, 0.6392], ["Ta", 0.3168, 0.725, 0.537], ["O", 0.1037, 0.0792, 0.2527], ["O", 0.8508, 0.2087, 0.7446], ["Si", 0.1782, 0.5494, 0.8661], ["O", 0.3956, 0.1567, 0.7036], ["O", 0.6692, 0.7909, 0.693], ["O", 0.8435, 0.3613, 0.5155], ["Ta", 0.96, 0.9313, 0.4205], ["Ta", 0.6755, 0.7324, 0.625], ["O", 0.559, 0.882, 0.433], ["Ta", 0.0852, 0.2394, 0.5625], ["O", 0.7896, 0.6612, 0.7826], ["O", 0.0503, 0.908, 0.7116], ["O", 0.5823, 0.3471, 0.4245], ["O", 0.4894, 0.403, 0.7203], ["O", 0.1194, 0.3885, 0.5986], ["O", 0.6631, 0.8792, 0.6046], ["O", 0.9391, 0.5239, 0.7924], ["Ta", 0.9205, 0.8121, 0.5575], ["O", 0.1318, 0.0622, 0.4343], ["Ta", 0.3289, 0.2689, 0.6975], ["O", 0.325, 0.2025, 0.491], ["Ta", 0.0669, 0.5249, 0.748], ["O", 0.0885, 0.9115, 0.6002], ["O", 0.6319, 0.6897, 0.456], ["Ta", 0.8253, 0.1325, 0.3039], ["O", 0.9426, 0.6776, 0.5402], ["O", 0.3624, 0.1403, 0.3133], ["O", 0.6931, 0.3248, 0.6551], ["O", 0.8999, 0.7594, 0.4101], ["O", 0.694, 0.1265, 0.5592], ["Ta", 0.3209, 0.4043, 0.3647], ["Ta", 0.752, 0.7638, 0.8145], ["O", 0.3785, 0.0788, 0.4208], ["O", 0.5374, 0.3195, 0.5279], ["O", 0.4869, 0.4209, 0.3526], ["O", 0.7662, 0.1392, 0.4666], ["O", 0.5367, 0.1029, 0.4838], ["O", 0.0168, 0.0953, 0.5994], ["Ta", 0.8759, 0.0725, 0.7618], ["O", 0.4009, 0.9465, 0.3026], ["O", 0.2899, 0.2848, 0.8509], ["Ta", 0.9652, 0.5385, 0.5212], ["O", 0.8773, 0.8547, 0.6279], ["O", 0.0823, 0.7436, 0.3696], ["O", 0.3945, 0.6511, 0.4986], ["O", 0.6989, 0.9664, 0.7627], ["O", 0.5782, 0.0633, 0.381], ["O", 0.8726, 0.9269, 0.7978], ["O", 0.9314, 0.5627, 0.4523], ["Si", 0.6071, 0.4021, 0.3673], ["O", 0.4121, 0.5786, 0.3929], ["Ta", 0.0745, 0.4774, 0.3089], ["O", 0.3149, 0.6451, 0.892], ["O", 0.2493, 0.9046, 0.6777], ["O", 0.1623, 0.5272, 0.6806], ["O", 0.7337, 0.9776, 0.3405], ["O", 0.3023, 0.6343, 0.5976], ["O", 0.9693, 0.5162, 0.5939], ["O", 0.1646, 0.6156, 0.8148], ["O", 0.6992, 0.5887, 0.6532], ["Ta", 0.5007, 0.7012, 0.4419], ["Ta", 0.4372, 0.9588, 0.4332], ["O", 0.4604, 0.5442, 0.8984], ["O", 0.7636, 0.7389, 0.8828], ["O", 0.9675, 0.3049, 0.2951], ["O", 0.4685, 0.8672, 0.5612], ["Si", 0.8052, 0.212, 0.5185], ["O", 0.2702, 0.3029, 0.5684], ["Ta", 0.1484, 0.8503, 0.7444], ["O", 0.9692, 0.5054, 0.3512], ["O", 0.1647, 0.4138, 0.8621], ["O", 0.1166, 0.4069, 0.7651], ["O", 0.1257, 0.6933, 0.726], ["O", 0.4155, 0.6559, 0.7088], ["O", 0.3126, 0.9615, 0.7662], ["O", 0.7135, 0.3174, 0.8322], ["Ta", 0.7486, 0.4628, 0.8093], ["Ta", 0.0151, 0.43, 0.637], ["O", 0.931, 0.4301, 0.7025], ["O", 0.5994, 0.1496, 0.7291], ["O", 0.6829, 0.1363, 0.2841], ["O", 0.1989, 0.1272, 0.6572], ["O", 0.195, 0.6653, 0.3004], ["O", 0.0149, 0.986, 0.3535], ["O", 0.7432, 0.7202, 0.561], ["O", 0.7483, 0.524, 0.3659], ["O", 0.0091, 0.1737, 0.8079], ["O", 0.6876, 0.0703, 0.6615], ["O", 0.063, 0.7876, 0.8046], ["Ta", 0.4371, 0.0254, 0.7105], ["O", 0.6, 0.2885, 0.335], ["Ta", 0.523, 0.1179, 0.309], ["O", 0.5855, 0.7296, 0.7966], ["O", 0.9547, 0.9003, 0.5], ["O", 0.2277, 0.8028, 0.5749], ["Ta", 0.4342, 0.4415, 0.8433], ["Ta", 0.2345, 0.8174, 0.3285], ["Ta", 0.7294, 0.0468, 0.4046], ["Ta", 0.3362, 0.5597, 0.6534], ["O", 0.4734, 0.3314, 0.6312], ["Ta", 0.6301, 0.4294, 0.6809], ["O", 0.1701, 0.9155, 0.3], ["O", 0.5897, 0.4576, 0.8287], ["Ta", 0.1619, 0.0668, 0.3105], ["Ta", 0.4837, 0.2133, 0.4663], ["O", 0.343, 0.093, 0.5742], ["O", 0.2695, 0.3226, 0.4258], ["O", 0.8482, 0.1951, 0.3734], ["O", 0.2272, 0.2431, 0.7523], ["Ta", 0.9217, 0.6165, 0.3895], ["Ta", 0.0259, 0.9993, 0.658], ["O", 0.2969, 0.3944, 0.6652], ["Ta", 0.3993, 0.2647, 0.5702], ["O", 0.2344, 0.2466, 0.3319], ["Ta", 0.5634, 0.8064, 0.7378], ["O", 0.4555, 0.0029, 0.6357], ["O", 0.8361, 0.9724, 0.426], ["O", 0.8527, 0.5816, 0.868], ["O", 0.502, 0.6168, 0.6228], ["Ta", 0.257, 0.9384, 0.6098], ["O", 0.469, 0.8879, 0.7259], ["O", 0.1105, 0.2098, 0.4958], ["O", 0.0508, 0.5014, 0.2395], ["O", 0.9317, 0.2203, 0.5398], ["Ta", 0.0207, 0.6502, 0.8521], ["O", 0.133, 0.5939, 0.5147], ["Si", 0.2071, 0.1964, 0.4605], ["Ta", 0.5986, 0.9907, 0.601], ["O", 0.8814, 0.0689, 0.2527], ["O", 0.2084, 0.4546, 0.3355], ["O", 0.7171, 0.4375, 0.739], ["Ta", 0.1736, 0.3163, 0.8053], ["O", 0.9437, 0.0576, 0.7018], ["O", 0.0636, 0.551, 0.8961], ["O", 0.356, 0.4784, 0.7949], ["O", 0.5189, 0.1656, 0.2417], ["O", 0.1142, 0.7904, 0.8971], ["O", 0.3279, 0.8381, 0.3871], ["H", 0.3971, 0.2299, 0.3181], ["H", 0.9623, 0.0702, 0.2489], ["H", 0.5958, 0.187, 0.2247], ["H", 0.9924, 0.4224, 0.2243], ["H", 0.3334, 0.7307, 0.8961], ["H", 0.4152, 0.5912, 0.9011], ["H", 0.1373, 0.8728, 0.8848], ["H", 0.7884, 0.6771, 0.8916]]}, "structure_after_r2scan": {"lattice_angstrom": [[12.271, 0.0, 0.0], [-6.135, 10.627, 0.0], [0.0, 0.0, 27.031]], "sites_fractional": [["Mo", 0.25, 0.6762, 0.0688], ["Te", 0.9025, 0.3449, 0.997], ["Te", 0.8985, 0.3401, 0.1359], ["Mo", 0.3825, 0.9925, 0.0666], ["Te", 0.0676, 0.6776, 0.0093], ["Te", 0.066, 0.6761, 0.1291], ["Mo", 0.2507, 0.1766, 0.0675], ["Te", 0.9017, 0.8436, 0.9988], ["Te", 0.9001, 0.8439, 0.1381], ["Mo", 0.3855, 0.4936, 0.0676], ["Te", 0.0664, 0.1755, 0.0073], ["Te", 0.0671, 0.176, 0.1282], ["Mo", 0.5672, 0.8609, 0.0675], ["Te", 0.2337, 0.5096, 0.9993], ["Te", 0.2349, 0.5085, 0.1373], ["Mo", 0.5675, 0.3608, 0.0663], ["Te", 0.2318, 0.0093, 0.9979], ["Te", 0.2356, 0.0113, 0.1376], ["Mo", 0.7509, 0.677, 0.0681], ["Te", 0.3998, 0.3429, 0.9976], ["Te", 0.4018, 0.3429, 0.1369], ["Mo", 0.8829, 0.9926, 0.0679], ["Te", 0.5684, 0.6778, 0.0078], ["Te", 0.5676, 0.6778, 0.1282], ["Mo", 0.7523, 0.1757, 0.0655], ["Te", 0.3991, 0.8413, 0.9984], ["Te", 0.4008, 0.845, 0.1374], ["Mo", 0.8835, 0.4926, 0.0676], ["Te", 0.5672, 0.1763, 0.0052], ["Te", 0.5702, 0.1769, 0.1232], ["Mo", 0.0675, 0.8609, 0.0687], ["Te", 0.7352, 0.5118, 0.9976], ["Te", 0.7328, 0.5085, 0.1369], ["Mo", 0.0672, 0.3588, 0.0676], ["Te", 0.7341, 0.0077, 0.997], ["Te", 0.7331, 0.0108, 0.1369], ["Ta", 0.7414, 0.2276, 0.6928], ["O", 0.3275, 0.8382, 0.483], ["O", 0.8715, 0.2587, 0.6407], ["Ta", 0.3019, 0.723, 0.5368], ["O", 0.0837, 0.0812, 0.2542], ["O", 0.8328, 0.2023, 0.7455], ["Si", 0.1741, 0.5597, 0.8646], ["O", 0.3758, 0.1491, 0.7033], ["O", 0.652, 0.7852, 0.6924], ["O", 0.8214, 0.3614, 0.5145], ["Ta", 0.9439, 0.9272, 0.4216], ["Ta", 0.6578, 0.727, 0.6243], ["O", 0.5458, 0.8774, 0.435], ["Ta", 0.0737, 0.2411, 0.5643], ["O", 0.7726, 0.6564, 0.7857], ["O", 0.0351, 0.9054, 0.7107], ["O", 0.5741, 0.3405, 0.4235], ["O", 0.4766, 0.3956, 0.7216], ["O", 0.1146, 0.3877, 0.6051], ["O", 0.6492, 0.8772, 0.6042], ["O", 0.9244, 0.5239, 0.7922], ["Ta", 0.9064, 0.8102, 0.5582], ["O", 0.1184, 0.0594, 0.434], ["Ta", 0.3139, 0.2654, 0.699], ["O", 0.3112, 0.2017, 0.4917], ["Ta", 0.0527, 0.5239, 0.7489], ["O", 0.0738, 0.9109, 0.6009], ["O", 0.6158, 0.6832, 0.4572], ["Ta", 0.803, 0.1365, 0.3038], ["O", 0.929, 0.6748, 0.5421], ["O", 0.3403, 0.1425, 0.3139], ["O", 0.6791, 0.3222, 0.6549], ["O", 0.883, 0.7568, 0.4102], ["O", 0.6878, 0.1271, 0.56], ["Ta", 0.3048, 0.4022, 0.3674], ["Ta", 0.738, 0.763, 0.8154], ["O", 0.3658, 0.0802, 0.423], ["O", 0.5236, 0.324, 0.5283], ["O", 0.4693, 0.4152, 0.3559], ["O", 0.7609, 0.1396, 0.4685], ["O", 0.519, 0.1009, 0.4884], ["O", 0.9988, 0.0945, 0.5995], ["Ta", 0.8625, 0.0687, 0.7629], ["O", 0.3885, 0.9554, 0.3017], ["O", 0.2698, 0.2831, 0.853], ["Ta", 0.9506, 0.5368, 0.5212], ["O", 0.8617, 0.8526, 0.6278], ["O", 0.0696, 0.7478, 0.3707], ["O", 0.3814, 0.6468, 0.5015], ["O", 0.6852, 0.9596, 0.7632], ["O", 0.5715, 0.0656, 0.3903], ["O", 0.863, 0.9248, 0.7975], ["O", 0.9223, 0.5648, 0.4519], ["Si", 0.593, 0.3984, 0.3671], ["O", 0.3946, 0.5759, 0.3951], ["Ta", 0.0645, 0.4793, 0.3083], ["O", 0.316, 0.6573, 0.8851], ["O", 0.2334, 0.8993, 0.6767], ["O", 0.1467, 0.5258, 0.6823], ["O", 0.711, 0.98, 0.34], ["O", 0.285, 0.6341, 0.5984], ["O", 0.9551, 0.5075, 0.5934], ["O", 0.152, 0.6161, 0.8123], ["O", 0.6838, 0.5871, 0.6525], ["Ta", 0.4861, 0.6979, 0.4442], ["Ta", 0.4282, 0.962, 0.4343], ["O", 0.4533, 0.5463, 0.8959], ["O", 0.747, 0.7404, 0.8836], ["O", 0.9417, 0.3113, 0.2953], ["O", 0.4531, 0.8665, 0.5623], ["Si", 0.7961, 0.2169, 0.5192], ["O", 0.2589, 0.3079, 0.5681], ["Ta", 0.1326, 0.8462, 0.7439], ["O", 0.9579, 0.5119, 0.3498], ["O", 0.1542, 0.421, 0.8607], ["O", 0.1011, 0.4034, 0.7652], ["O", 0.105, 0.6892, 0.7237], ["O", 0.3992, 0.6532, 0.7075], ["O", 0.2984, 0.9548, 0.7648], ["O", 0.7034, 0.3046, 0.8255], ["Ta", 0.7317, 0.4524, 0.8093], ["Ta", 0.9988, 0.424, 0.6386], ["O", 0.9143, 0.4241, 0.7034], ["O", 0.5829, 0.1485, 0.7292], ["O", 0.659, 0.138, 0.2806], ["O", 0.1829, 0.1276, 0.6566], ["O", 0.183, 0.6705, 0.3031], ["O", 0.9939, 0.9838, 0.3544], ["O", 0.7284, 0.718, 0.5608], ["O", 0.733, 0.522, 0.3655], ["O", 0.9936, 0.1723, 0.8095], ["O", 0.6694, 0.0669, 0.6621], ["O", 0.051, 0.7837, 0.8039], ["Ta", 0.422, 0.0205, 0.7098], ["O", 0.5817, 0.2889, 0.3305], ["Ta", 0.5005, 0.1282, 0.2962], ["O", 0.5701, 0.7224, 0.796], ["O", 0.9418, 0.8983, 0.5006], ["O", 0.2123, 0.8037, 0.5729], ["Ta", 0.4198, 0.4352, 0.8435], ["Ta", 0.221, 0.8234, 0.3289], ["Ta", 0.7173, 0.0453, 0.406], ["Ta", 0.3158, 0.5547, 0.6532], ["O", 0.46, 0.3292, 0.6318], ["Ta", 0.6166, 0.4273, 0.6806], ["O", 0.1527, 0.9175, 0.3002], ["O", 0.5693, 0.4366, 0.8284], ["Ta", 0.1402, 0.0662, 0.3116], ["Ta", 0.4714, 0.2135, 0.4676], ["O", 0.3278, 0.0944, 0.5751], ["O", 0.2509, 0.321, 0.4285], ["O", 0.8364, 0.1933, 0.3735], ["O", 0.2115, 0.2393, 0.7533], ["Ta", 0.9088, 0.6155, 0.3889], ["Ta", 0.0109, 0.9974, 0.6579], ["O", 0.2867, 0.393, 0.6674], ["Ta", 0.3857, 0.2664, 0.5704], ["O", 0.215, 0.2451, 0.3349], ["Ta", 0.5481, 0.8009, 0.738], ["O", 0.4395, 0.0012, 0.6352], ["O", 0.8175, 0.9644, 0.4269], ["O", 0.8308, 0.5636, 0.868], ["O", 0.4846, 0.6146, 0.622], ["Ta", 0.2441, 0.9377, 0.6095], ["O", 0.457, 0.8857, 0.7249], ["O", 0.0921, 0.1982, 0.4985], ["O", 0.0664, 0.5061, 0.2384], ["O", 0.9297, 0.2424, 0.541], ["Ta", 0.0006, 0.6479, 0.8535], ["O", 0.1186, 0.5907, 0.5152], ["Si", 0.1908, 0.1918, 0.4618], ["Ta", 0.5868, 0.9896, 0.6006], ["O", 0.8692, 0.0777, 0.2558], ["O", 0.1913, 0.4516, 0.3371], ["O", 0.7073, 0.4407, 0.7377], ["Ta", 0.1582, 0.3149, 0.807], ["O", 0.9322, 0.0573, 0.7027], ["O", 0.0645, 0.5663, 0.8962], ["O", 0.3433, 0.4721, 0.7944], ["O", 0.477, 0.1679, 0.2327], ["O", 0.0524, 0.7842, 0.8985], ["O", 0.3167, 0.8488, 0.387], ["H", 0.3717, 0.2305, 0.3215], ["H", 0.9495, 0.0774, 0.251], ["H", 0.5256, 0.1746, 0.2023], ["H", 0.009, 0.4299, 0.2208], ["H", 0.329, 0.7281, 0.9051], ["H", 0.4134, 0.5987, 0.8982], ["H", 0.0768, 0.8697, 0.8907], ["H", 0.7617, 0.6746, 0.8963]]}, "definitions": "The barrier for holes is the channel's valence edge less the insulator's, and that for electrons is the insulator's conduction edge less the channel's. By our own rule, the glass's valence edge passes over one filled level for every 20 anions, which in oxides usually puts it 0.2 to 0.7 eV under the highest, and with nitrogen can put it further. Its conduction edge passes over up to as many empty levels that are spread over fewer than ten atoms.", "run_times": ["r²SCAN and HSE06 on the channel in our DFT code, 2 runs (3 to 12 atoms): 17 to 235 s each on 16 vCPUs (AMD EPYC, Intel Xeon).", "melt, quench and vibrations of the glass with PET-MAD, 6 runs (100 atoms): 1,555 to 1,980 s each on 4 vCPUs (AMD EPYC).", "r²SCAN relaxation of the glass in our DFT code, 6 runs (100 atoms): 198 to 371 s each on 16 vCPUs (AMD EPYC, Intel Xeon).", "levels of the glass in our DFT code, once with HSE06 and twice with dielectric-dependent PBE0, 6 runs (100 atoms): 230 to 503 s each on 16 vCPUs (AMD EPYC, Intel Xeon).", "melt and quench of the film with PET-MAD, 16 runs (150 atoms): 1,159 to 2,894 s each on 4 vCPUs (AMD EPYC, Intel Xeon).", "relaxation of the sheet on the film with PET-MAD and D3, 16 runs (186 atoms): 396 to 979 s each on 4 vCPUs (AMD EPYC, Intel Xeon).", "r²SCAN+rVV10 relaxation of the stack in our DFT code, 16 runs (186 atoms): 117 to 529 s each on 16 vCPUs (AMD EPYC, Intel Xeon)."]}